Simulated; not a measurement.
{"formula": "Ag4Au5Al", "space_group": "P4/mmm", "property": "Bader charges", "method": {"name": "r²SCAN, with Bader's analysis of the density", "program": "our DFT code", "known_error": "In our tests on over 100 crystals, our DFT code's and VASP's mean charges of an element differed by 0.01 e in the median, and by about 0.3 e at most, in perchlorates, where our DFT code's match a calculation with all the electrons."}, "notes": ["Sites are numbered by element in the order of the structure's list, and are given only where an element's atoms differ by 0.05 e or more.", "A Bader charge is not an oxidation state: in a salt it's usually smaller, and in an alloy it also counts how the atoms share the space.", "Our own script averages the atoms' charges, and gives any maximum of the density on a bond between two like atoms of a non-metal or metalloid to those atoms.", "Electrons between the atoms, as in an electride, count as an atom's unless the density has a maximum there.", "The values leave out spin–orbit coupling."], "structure": {"cell": {"a": 2.967, "c": 19.447}, "sites": [["Ag", "2g", 0, 0, 0.1025], ["Ag", "2g", 0, 0, 0.3072], ["Au", "1c", 0.5, 0.5, 0], ["Au", "2h", 0.5, 0.5, 0.205], ["Au", "2h", 0.5, 0.5, 0.4141], ["Al", "1b", 0, 0, 0.5]], "relaxed_in": "r²SCAN", "starting_structure": "a calculated one from the Alexandria database"}, "values": {"mean_charges_e": {"Ag": 0.21, "Au": -0.57, "Al": 2.01}, "charges_of_unlike_sites_e": {"Au1": -0.23, "Au2": -0.23, "Au3": -1.08}, "mean_basin_volumes_Å3": {"Ag": 16.0, "Au": 20.3, "Al": 5.9}}, "ground_state": {"method": "r²SCAN", "program": "our DFT code", "energy_above_hull_meV_per_atom": 14, "magnetic_order": "none"}, "run_times": {"this_property": ["Our DFT code, r²SCAN single point with Bader charges (10 atoms, 576 k-points): 33 s on 4 vCPUs (AMD EPYC)."]}}